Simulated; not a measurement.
{"formula": "Gd3NCl6", "space_group": "P-1", "property": "magnetic ground state among collinear orders", "method": {"name": "r²SCAN", "program": "dft", "known_error": "On compounds whose moments are Gd's in our tests, it told rightly whether a magnet has a net moment or is an antiferromagnet in 74 of 88, and gave a net moment to 14 of the 68 antiferromagnets. Its competing phases and elements may have used one too. Put on one zero, their energies agreed within 0.13 meV per atom in nine of ten, but about one magnetic run in fifty ended in another state."}, "notes": ["The moments are spins alone, and a site's is that within a sphere whose radius is about 0.4 of its atom's shortest bond.", "A label such as Gd1 counts that element's sites, in the structure's order.", "The gap of a halide in r²SCAN is typically 25 to 35% too narrow, by our tests."], "caution": "Some of these results are doubtful; see the notes after them.", "structure": {"cell": {"a": 7.13, "b": 8.183, "c": 9.791, "alpha": 75.6, "beta": 70.98, "gamma": 65.33}, "sites": [["Gd", "2i", 0.2597, 0.0829, 0.1254], ["Gd", "2i", 0.2822, 0.0676, 0.7232], ["Gd", "2i", 0.4108, 0.4114, 0.8152], ["N", "2i", 0.408, 0.1308, 0.8789], ["Cl", "1a", 0, 0, 0], ["Cl", "1c", 0, 0.5, 0], ["Cl", "2i", 0.1653, 0.7618, 0.2886], ["Cl", "2i", 0.1764, 0.7795, 0.7042], ["Cl", "2i", 0.2859, 0.3938, 0.5916], ["Cl", "2i", 0.3017, 0.0818, 0.4096], ["Cl", "2i", 0.4685, 0.3217, 0.1044]], "relaxed_in": "r²SCAN", "starting_structure": "a calculated one from the Materials Project"}, "values": {"magnetic_order": "antiferromagnetic", "kind_of_order_is_decided_in_this_method": false, "net_moment_μB_per_formula_unit": 0.0, "site_moments_μB": {"Gd1": [6.85, -6.85], "Gd2": [6.85, -6.85], "Gd3": [6.84, -6.84]}, "list_of_orders": [{"order": "spins opposed in all of the Gd1–Gd1 pairs at 3.45 Å, all of the Gd1–Gd2 pairs at 3.64 Å, all at 4.24 Å, none of the Gd2–Gd2 pairs at 4.55 Å, all of the Gd1–Gd3 pairs at 4.81 Å, all of the Gd2–Gd3 pairs at 5.51 Å, none of the Gd3–Gd3 pairs at 5.59 Å and all of the Gd2–Gd2 pairs at 5.77 Å", "energy_meV_per_magnetic_atom": -2.4}, {"order": "spins opposed in all of the Gd1–Gd1 pairs at 3.45 Å, all of the Gd1–Gd2 pairs at 3.64 Å, all at 4.24 Å, all of the Gd2–Gd2 pairs at 4.55 Å, all of the Gd1–Gd3 pairs at 4.81 Å, all of the Gd2–Gd3 pairs at 5.51 Å, none of the Gd3–Gd3 pairs at 5.59 Å and all of the Gd2–Gd2 pairs at 5.77 Å", "energy_meV_per_magnetic_atom": -2.4}, {"order": "spins opposed in all of the Gd1–Gd1 pairs at 3.45 Å, all of the Gd1–Gd2 pairs at 3.64 Å, none at 4.24 Å, none of the Gd2–Gd2 pairs at 4.55 Å, none of the Gd1–Gd3 pairs at 4.81 Å, none of the Gd2–Gd3 pairs at 5.51 Å, all of the Gd3–Gd3 pairs at 5.59 Å and none of the Gd2–Gd2 pairs at 5.77 Å", "energy_meV_per_magnetic_atom": -2.4}, {"order": "the ground state's order (spins opposed in all of the Gd1–Gd1 pairs at 3.45 Å, all of the Gd1–Gd2 pairs at 3.64 Å, all at 4.24 Å, all of the Gd2–Gd2 pairs at 4.55 Å, none of the Gd1–Gd3 pairs at 4.81 Å, all of the Gd2–Gd3 pairs at 5.51 Å, all of the Gd3–Gd3 pairs at 5.59 Å and all of the Gd2–Gd2 pairs at 5.77 Å)", "energy_meV_per_magnetic_atom": -2.3}, {"order": "spins opposed in none of the Gd1–Gd1 pairs at 3.45 Å, all of the Gd1–Gd2 pairs at 3.64 Å, none at 4.24 Å, none of the Gd2–Gd2 pairs at 4.55 Å, none of the Gd1–Gd3 pairs at 4.81 Å, all of the Gd2–Gd3 pairs at 5.51 Å, all of the Gd3–Gd3 pairs at 5.59 Å and all of the Gd2–Gd2 pairs at 5.77 Å", "energy_meV_per_magnetic_atom": -2.3}, {"order": "parallel spins", "energy_meV_per_magnetic_atom": 0}]}, "ground_state": {"method": "r²SCAN", "program": "dft", "energy_above_hull_meV_per_atom": 0}, "notes_on_the_results": {"notes": ["By their coarse meshes of k-points, the list's energies can be several meV off.", "The magnetic order is undecided, since the lowest states are too close to rank with confidence. One of them has a net moment of 7.0 μB per formula unit, and the values are for another. Spins are opposed in all of the Gd1–Gd1 pairs at 3.45 Å and in all of the Gd1–Gd2 pairs at 3.64 Å. The spins form alternating (010) layers, 1.1 to 2.5 Å apart. The pairs that Cl bridges at over 140° are Gd–Cl–Gd at 5.51 to 6.54 Å (156 to 180°), all opposed; Gd–Cl–Gd at 5.77 Å (160 to 180°), half opposed; and Gd–Cl–Gd at 5.88 Å (171°), all parallel.", "This is the lowest state found from 40 collinear starts. The list's distances and energies, per Gd, are from rougher runs with fewer k-points, on the structure relaxed from parallel spins. With the full k-points, and relaxed only where that promised a gain, this state lies 2.3 meV per Gd below parallel spins. Relaxing this order promised next to no gain, so its structure is the one to which the parallel start relaxed. The order that is lowest in the list has no final run to set against this one, so the pattern of the opposed spins is in doubt. The list leaves out further states, from −2.4 up."]}}